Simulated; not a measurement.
{"formula": "Ca2Pd2Si", "space_group": "C2/c", "property": "Bader charges", "method": {"name": "r²SCAN, with Bader's analysis of the density", "program": "our DFT code", "known_error": "In our tests on over 100 crystals, our DFT code's and VASP's mean charges of an element differed by 0.01 e in the median, and by about 0.3 e at most, in perchlorates, where our DFT code's match a calculation with all the electrons."}, "notes": ["A Bader charge is not an oxidation state: in a salt it's usually smaller, and in an alloy it also counts how the atoms share the space.", "Our own script averages the atoms' charges, and gives any maximum of the density on a bond between two like atoms of a non-metal or metalloid to those atoms.", "Electrons between the atoms, as in an electride, count as an atom's unless the density has a maximum there."], "caution": "The crystal's structure or ground state is in some doubt; see the notes after the results.", "structure": {"cell": {"a": 9.682, "b": 5.664, "c": 7.751, "beta": 101.62}, "sites": [["Ca", "8f", 0.1525, 0.1261, 0.1529], ["Pd", "8f", 0.1225, 0.3702, 0.5021], ["Si", "4e", 0, 0.6117, 0.25]], "relaxed_in": "r²SCAN", "starting_structure": "a calculated one from the Alexandria database"}, "values": {"mean_charges_e": {"Ca": 1.37, "Pd": -1.23, "Si": -0.27}, "mean_basin_volumes_Å3": {"Ca": 14.3, "Pd": 26.2, "Si": 23.0}}, "ground_state": {"method": "r²SCAN", "program": "our DFT code", "energy_above_hull_meV_per_atom": 29, "magnetic_order": "none"}, "notes_on_the_results": {"notes": ["The remaining notes are on the crystal's structure and ground state.", "The crystal lies 29 meV per atom above another structure of this formula, one built by analogy with a form of Ca₂Pd₂Ge, in space group Fdd2."]}, "run_times": {"this_property": ["Our DFT code, r²SCAN single point with Bader charges (10 atoms, 450 k-points): 14 s on 16 vCPUs (AMD EPYC)."]}}